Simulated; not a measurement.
{"formula": "Ti2Pt4Cu3", "space_group": "C2/m", "property": "plasma frequency and Fermi velocity", "method": {"name": "r²SCAN", "program": "The DFT code and BoltzTraP2 26.3.1", "known_error": "In our tests on 28 metals, its plasma frequencies missed the measured ones by 13% in the median and were mostly too high, most of all in the magnets Fe and FeSn, at 1.7 and 2.6 times the measured."}, "notes": ["BoltzTraP2 interpolated the bands from 1214 irreducible k-points. The sums over the Fermi surface are at 300 K, without spin–orbit coupling. The plasma frequency is Drude's, unscreened. All electrons are taken to have one mean free path λ, which isn't calculated. Correlations that make electrons heavier are left out."], "values": {"plasma_frequency_eV": 3.52, "rms_fermi_velocity_1e5_m_per_s": 3.77, "resistivity_times_mean_free_path_1e-16_ohm_m2": 15.8, "lowest_plasma_frequency_eV": 2.81, "highest_plasma_frequency_eV": 3.98, "resistivity_times_mean_free_path_along_best_axis_1e-16_ohm_m2": 13.0, "resistivity_times_mean_free_path_along_worst_axis_1e-16_ohm_m2": 24.3}, "structure": {"cell": {"a": 8.403, "b": 3.878, "c": 8.048, "beta": 106.08}, "sites": [["Ti", "4i", 0.3288, 0, 0.7741], ["Pt", "4i", 0.0126, 0, 0.3337], ["Pt", "4i", 0.3356, 0, 0.112], ["Cu", "2a", 0, 0, 0], ["Cu", "4i", 0.3386, 0, 0.4507]], "relaxed_in": "r²SCAN", "starting_structure": "a calculated one from the Alexandria database"}, "ground_state": {"method": "r²SCAN", "program": "dft", "energy_above_hull_meV_per_atom": 58, "magnetic_order": "none"}, "notes_on_the_results": {"notes": ["The plasma frequency is 3.98 eV at 9° from c, 3.68 along b and 2.81 at 9° from the normal to the bc plane, with a root mean square of 3.52. On their own k-mesh, these sums have 0.47 states per eV and atom at the Fermi level.", "The resistivity times λ is 13.0 × 10⁻¹⁶ Ω m² at 8° from c, 14.0 along b and 24.3 at 8° from the normal to the bc plane, with a harmonic mean of 15.8."]}, "run_times": {"this_property": ["r²SCAN single point with band energies, 6 runs (9 atoms, 384 k-points): from 10 s (bands at 164 k-points) to 18 s (bands at 607 k-points) on 16 vCPUs (AMD EPYC), summing to 89 s.", "BoltzTraP2, band interpolation and Boltzmann transport, 3 runs (9 atoms, 5 bands): from 3 s (164 irreducible k-points) to 7 s (1,214 irreducible k-points) on 4 vCPUs (AMD EPYC), summing to 14 s.", "Together these used 25 vCPU-minutes."]}}